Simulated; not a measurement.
{"formula": "TlBa2PrCu2O7", "space_group": "P4/mmm", "property": "surface energy and band edges", "of": {"face": "(1 0 2)", "termination": "half a plane of O, with half a plane of Tl at 1.08 Å, Ba at 1.39 Å, CuO2 at 1.94 Å, half a plane of O at 2.17 Å and PrO at 2.74 Å beneath it as cut"}, "method": {"name": "r²SCAN on a slab", "program": "our DFT code"}, "notes": ["The cut isn't flat, but goes round some atoms.", "The cut breaks 17.3 Ba–O (2.80 to 2.94 Å), 3.5 Cu–O (1.95 Å), 3.5 Pr–O (2.49 Å) and 3.5 Tl–O (2.75 Å) bonds per nm², besides 1.7 Cu–O (2.54 Å) contacts, for the two new faces together.", "The slab is bare and stoichiometric. A learned potential (PET-OMat) chose its cut and starting positions, from which r²SCAN relaxed it, with its middle held.", "The values leave out spin–orbit coupling.", "The remaining notes are on the crystal's structure and ground state.", "Pr is calculated as trivalent, with its 4f electrons held in the core, so their moment and levels are left out. Its PAW file is pslibrary's, regenerated with an added f projector that was set by agreement with VASP.", "Pr's filled 4f level can really lie above the anions' bands, and narrow the gap greatly.", "The ground state's values with spin–orbit coupling are our DFT code's without it, plus the changes that VASP finds in r²SCAN, since our DFT code can't add it with our PAW files that hold 4f electrons in the core.", "r²SCAN can choose the wrong magnetic order, or give one to a crystal that really has none."], "caution": "Some of these results are doubtful; see the notes after them.", "structure": {"cell": {"a": 3.892, "c": 12.68}, "sites": [["Tl", "1a", 0, 0, 0], ["Ba", "2h", 0.5, 0.5, 0.2034], ["Pr", "1d", 0.5, 0.5, 0.5], ["Cu", "2g", 0, 0, 0.3638], ["O", "1c", 0.5, 0.5, 0], ["O", "2g", 0, 0, 0.1636], ["O", "4i", 0, 0.5, 0.3771]], "relaxed_in": "r²SCAN", "starting_structure": "a calculated one from the Open Quantum Materials Database", "slab": {"atoms": 156, "thickness_A": 19.9, "surface_cell": {"a": 7.78, "b": 14.88, "gamma": 90.0}}}, "values": {"surface_energy_J_per_m2": null, "ionisation_energy_eV": null, "electron_affinity_eV": null}, "ground_state": {"method": "r²SCAN", "program": "our DFT code", "energy_above_hull_meV_per_atom": 0, "magnetic_order_without_4f_moments": "antiferromagnetic"}, "notes_on_the_results": {"notes": ["More than 3.5 Å below the face, neighbouring atoms move 0.7 Å against each other as the slab relaxes, so it may no longer be a piece of this crystal. So its figures are unreliable, and none is given as a value.", "The remaining notes are on the crystal's structure and ground state.", "Without a U, the gap in r²SCAN of a compound with moments on an open d shell can be several times too narrow."], "on_the_method": {"known_error": "None applies, since it gives no value."}}, "run_times": {"this_property": ["The learned potential PET-OMat, first guess at the structure, which DFT may not use (26 atoms): 8 s on 4 vCPUs (Intel Xeon).", "The learned potential PET-OMat, screening and relaxations of candidate slabs, 7 runs: from 11 s (at most 96 atoms) to 6.1 min (at most 200 atoms, 9 faces) on 16 vCPUs, summing to 15 min.", "Our DFT code, r²SCAN relaxation in a fixed cell, 9 runs (spin-polarised, cell with vacuum): from 1.8 min (78 atoms, 6 k-points, 7 steps) to 24 min (156 atoms, 15 k-points, 9 steps) on 16 vCPUs, summing to 81 min.", "Our DFT code, r²SCAN relaxation in a fixed cell (130 atoms, 15 k-points, spin-polarised, cell with vacuum, 6 steps): 11 min on 32 vCPUs (Intel Xeon).", "Our DFT code, r²SCAN single point, 23 runs (spin-polarised): from 31 s (26 atoms, 108 k-points) to 27 min (156 atoms, 28 k-points, cell with vacuum) on 16 vCPUs, summing to 2.4 h.", "Our DFT code, r²SCAN single point, 4 runs (130 atoms, spin-polarised, cell with vacuum): from 6.3 min to 16 min (both of those: 28 k-points) on 32 vCPUs (AMD EPYC), summing to 43 min.", "Our DFT code, r²SCAN single point with band energies, 3 runs (spin-polarised): from 31 s (26 atoms, 64 k-points, bands at 1 k-point) to 10 min (130 atoms, 12 k-points, bands at 14 k-points, cell with vacuum) on 16 vCPUs, summing to 16 min.", "Our DFT code, r²SCAN single point with band energies (26 atoms, 16 k-points, bands at 1 k-point, spin-polarised): 33 s on 4 vCPUs (Intel Xeon).", "Our DFT code, HSE06 single point with band energies (26 atoms, 16 k-points, bands at 1 k-point, spin-polarised): 6.5 min on 16 vCPUs (Intel Xeon).", "Our DFT code, HSE06 single point, with its SCF unconverged (78 atoms, 6 k-points, spin-polarised, cell with vacuum): 27 min on 32 vCPUs (Intel Xeon).", "Our DFT code, HSE06 single point, unfinished (78 atoms, 6 k-points, spin-polarised, cell with vacuum): 20 h on 32 vCPUs (Intel Xeon).", "Together these used 753 vCPU-hours.", "These runs were for 7 cuts of its faces together."]}}